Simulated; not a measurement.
{"formula": "Ag3CuIn4Te8", "space_group": "P-4", "property": "electric field gradients and quadrupole couplings", "method": {"name": "r²SCAN+rVV10", "program": "dft", "known_error": "In our tests on 74 crystals, 83 quadrupole couplings of various elements lay typically 10% from the measured ones, and within 25% four times in five, though small ones can be far off."}, "notes": ["The gradients are for atoms at rest. Vzz is the tensor's principal value of largest size. A coupling is the size of eQVzz/h, for the isotope's tabulated quadrupole moment Q (Stone, IAEA, INDC(NDS)-0833, 2021). A site's number counts its element's sites in the structure's order.", "Spin–orbit coupling is left out, which can move the gradients at and beside In and Te. In our tests it moved some heavy elements' by next to nothing, and Bi's in Bi₂Se₃ by over half.", "The remaining notes are on the crystal's structure and ground state.", "The ground state's two gaps alone don't show whether spin–orbit coupling has inverted the bands.", "r²SCAN+rVV10 puts Cu's and Ag's filled d levels too high, so such a compound's gap is typically 0.6 to 1.1 eV too narrow, and can close.", "With spin–orbit coupling a gap in r²SCAN+rVV10 is usually too narrow, unless the bands are inverted, so it needn't be nearer the real one than the gap without."], "structure": {"cell": {"a": 6.39, "c": 12.734}, "sites": [["Ag", "1a", 0, 0, 0], ["Ag", "2g", 0, 0.5, 0.2578], ["Cu", "1d", 0.5, 0.5, 0.5], ["In", "1b", 0, 0, 0.5], ["In", "1c", 0.5, 0.5, 0], ["In", "2g", 0, 0.5, 0.7464], ["Te", "4h", 0.2424, 0.2506, 0.1276], ["Te", "4h", 0.2641, 0.7336, 0.3834]], "relaxed_in": "r²SCAN+rVV10", "starting_structure": "a calculated one from the Materials Project"}, "values": {"sites": {"Ag1": {"Vzz_1e21_V_per_m2": 0.26, "asymmetry": 0.0}, "Ag2": {"Vzz_1e21_V_per_m2": -1.13, "asymmetry": 0.66}, "Cu": {"Vzz_1e21_V_per_m2": 0.82, "asymmetry": 0.0, "Vzz_axis": "along c", "isotope": "63Cu", "quadrupole_coupling_size_MHz": 4.38, "highest_NQR_line_MHz": 2.19}, "In1": {"Vzz_1e21_V_per_m2": 3.04, "asymmetry": 0.0, "isotope": "115In", "quadrupole_coupling_size_MHz": 56.8, "highest_NQR_line_MHz": 9.47}, "In2": {"Vzz_1e21_V_per_m2": -1.08, "asymmetry": 0.0, "isotope": "115In", "quadrupole_coupling_size_MHz": 20.1, "highest_NQR_line_MHz": 3.35}, "In3": {"Vzz_1e21_V_per_m2": 1.64, "asymmetry": 0.31, "isotope": "115In", "quadrupole_coupling_size_MHz": 30.6, "highest_NQR_line_MHz": 5.06}, "Te1": {"Vzz_1e21_V_per_m2": -25.7, "asymmetry": 0.75}, "Te2": {"Vzz_1e21_V_per_m2": -24.8, "asymmetry": 0.59}}}, "ground_state": {"method": "r²SCAN+rVV10", "program": "dft", "energy_above_hull_meV_per_atom": 5, "magnetic_order": "none"}, "notes_on_the_results": {"notes": ["By Löwdin's projections, Cu's d orbitals hold 9.84 electrons, and dxy + dx²−y² − (dxz + dyz)/2 − dz² is +0.01, with z along the axis of Vzz. These counts move charge from anions to cations, so they compare only between sites with like neighbours, and to about 0.03 electron. A positive imbalance makes Vzz more positive, but uneven p orbitals, which aren't counted, often outweigh it."]}, "run_times": {"this_property": ["r²SCAN+rVV10 single point with electric field gradients (16 atoms, 64 k-points): 52 s on 4 vCPUs (AMD EPYC).", "r²SCAN+rVV10 single point (16 atoms, 64 k-points): 62 s on 4 vCPUs (AMD EPYC).", "Together these used 7.6 vCPU-minutes."]}}